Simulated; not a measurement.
{"formula": "Ca3Cu4Al2", "space_group": "C2/m", "property": "plasma frequency and Fermi velocity", "method": {"name": "r²SCAN", "program": "The DFT code and BoltzTraP2 26.3.1", "known_error": "In our tests on 28 metals, its plasma frequencies missed the measured ones by 13% in the median and were mostly too high, most of all in the magnets Fe and FeSn, at 1.7 and 2.6 times the measured."}, "notes": ["BoltzTraP2 interpolated the bands from 2393 irreducible k-points. The sums over the Fermi surface are at 300 K, without spin–orbit coupling. The plasma frequency is Drude's, unscreened. All electrons are taken to have one mean free path λ, which isn't calculated. Correlations that make electrons heavier are left out."], "values": {"plasma_frequency_eV": 4.13, "rms_fermi_velocity_1e5_m_per_s": 5.23, "resistivity_times_mean_free_path_1e-16_ohm_m2": 17.1, "lowest_plasma_frequency_eV": 2.56, "highest_plasma_frequency_eV": 5.25, "resistivity_times_mean_free_path_along_best_axis_1e-16_ohm_m2": 11.8, "resistivity_times_mean_free_path_along_worst_axis_1e-16_ohm_m2": 33.6}, "structure": {"cell": {"a": 10.531, "b": 4.254, "c": 8.285, "beta": 101.15}, "sites": [["Ca", "2a", 0, 0, 0], ["Ca", "4i", 0.3753, 0, 0.6173], ["Cu", "4i", 0.0852, 0, 0.6382], ["Cu", "4i", 0.2529, 0, 0.9168], ["Al", "4i", 0.3233, 0, 0.2173]], "relaxed_in": "r²SCAN", "starting_structure": "a calculated one from the Alexandria database"}, "ground_state": {"method": "r²SCAN", "program": "dft", "energy_above_hull_meV_per_atom": 0, "magnetic_order": "none"}, "notes_on_the_results": {"notes": ["The plasma frequency is 5.25 eV along b, 4.14 at 16° from the normal to the ab plane and 2.56 at 16° from a, with a root mean square of 4.13. On their own k-mesh, these sums have 0.48 states per eV and atom at the Fermi level.", "The resistivity times λ is 11.8 × 10⁻¹⁶ Ω m² along b, 16.3 at 11° from the normal to the ab plane and 33.6 at 11° from a, with a harmonic mean of 17.1."]}, "run_times": {"this_property": ["r²SCAN single point with band energies, 8 runs (9 atoms, 240 k-points): from 12 s (bands at 128 k-points) to 57 s (bands at 1,196 k-points) on 16 vCPUs, summing to 3.3 min.", "BoltzTraP2, band interpolation and Boltzmann transport, 4 runs (9 atoms): from 5 s (6 bands, 128 irreducible k-points) to 55 s (7 bands, 2,393 irreducible k-points) on 4 vCPUs (AMD EPYC), summing to 77 s.", "Together these used 58 vCPU-minutes."]}}